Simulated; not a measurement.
{"formula": "Au2InAl3", "space_group": "P-4m2", "property": "electric field gradients and quadrupole couplings", "method": {"name": "r²SCAN", "program": "dft", "known_error": "These runs use's own PAW data, which differ from the ground state's."}, "notes": ["The gradients are for atoms at rest. Vzz is the tensor's principal value of largest size. A coupling is the size of eQVzz/h, for the isotope's tabulated quadrupole moment Q (Stone, IAEA, INDC(NDS)-0833, 2021). A site's number counts its element's sites in the structure's order.", "Spin–orbit coupling is left out, which can move the gradients at and beside Au and In. In our tests it moved some heavy elements' by next to nothing, and Bi's in Bi₂Se₃ by over half."], "caution": "Some of these results are doubtful; see the notes after them.", "values": {"sites": {"Au": {"Vzz_1e21_V_per_m2": 2.05, "asymmetry": 0.92, "Vzz_axis": "at right angles to c", "isotope": "197Au", "quadrupole_coupling_size_MHz": 27.1, "highest_NQR_line_MHz": 15.3}, "In": {"Vzz_1e21_V_per_m2": -1.41, "asymmetry": 0.0, "isotope": "115In", "quadrupole_coupling_size_MHz": 26.3, "highest_NQR_line_MHz": 4.38}, "Al1": {"Vzz_1e21_V_per_m2": -0.48, "asymmetry": 0.0, "isotope": "27Al", "quadrupole_coupling_size_MHz": 1.7, "highest_NQR_line_MHz": 0.511}, "Al2": {"Vzz_1e21_V_per_m2": 0.3, "asymmetry": 0.0, "isotope": "27Al", "quadrupole_coupling_size_MHz": 1.07, "highest_NQR_line_MHz": 0.32}, "Al3": {"Vzz_1e21_V_per_m2": 0.51, "asymmetry": 0.0, "isotope": "27Al", "quadrupole_coupling_size_MHz": 1.8, "highest_NQR_line_MHz": 0.541}}}, "structure": {"cell": {"a": 4.343, "c": 6.176}, "sites": [["Au", "2g", 0, 0.5, 0.2701], ["In", "1a", 0, 0, 0], ["Al", "1b", 0.5, 0.5, 0], ["Al", "1c", 0.5, 0.5, 0.5], ["Al", "1d", 0, 0, 0.5]], "relaxed_in": "r²SCAN", "starting_structure": "a calculated one from the Open Quantum Materials Database"}, "ground_state": {"method": "r²SCAN", "program": "dft", "energy_above_hull_meV_per_atom": 49, "magnetic_order": "none"}, "notes_on_the_results": {"notes": ["At Au, a coarser mesh of k-points changes the gradient by 20%.", "By Löwdin's projections in the DFT code, Au's d orbitals hold 9.52 electrons, and dxy + dx²−y² − (dxz + dyz)/2 − dz² is 0.00, with z along the axis of Vzz. These counts move charge from anions to cations, so they compare only between sites with like neighbours, and to about 0.03 electron. A positive imbalance makes Vzz more positive, but uneven p orbitals, which aren't counted, often outweigh it.", "The gradient at Au is less sure than the known error says. Those of linear gold(I) were 11 to 38% too small, and those of square-planar gold(III) up to 1.9 mm/s off, most of all where the measured one is near zero.", "At In, Al1, Al2 and Al3, a coarser mesh of k-points may change the gradient by up to a quarter, or by 0.04 × 10²¹ V/m² where it is small.", "Where the asymmetry is near 1, Vzz's sign and axis say little."]}, "run_times": {"this_property": ["r²SCAN single point with electric field gradients (6 atoms, 3,388 k-points): 45 s on 4 vCPUs (Intel Xeon).", "r²SCAN single point with electric field gradients on a coarser k-mesh as a check (6 atoms, 1,694 k-points): 64 s on 4 vCPUs (Intel Xeon).", "r²SCAN single point (6 atoms, 720 k-points): 13 s on 4 vCPUs (AMD EPYC).", "Together these used 8.1 vCPU-minutes."]}}